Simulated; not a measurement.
{"formula": "NaIn(TeO3)2", "space_group": "Pbca", "property": "relaxed structure and ground state", "method": {"name": "vdW-DF2", "program": "VASP 6.6.1", "in_general": "The crystal is relaxed with density functional theory in VASP, a plane-wave PAW code, using vdW-DF2, a nonlocal van der Waals functional, with spin. DFT starts from a learned potential's guess (PET-MAD or PET-OMat) where that lies near the starting structure, and from the starting structure too where the guess goes far. A few collinear magnetic orders are tried wherever a moment survives, and the relaxation keeps the starting symmetry unless such an order lowers it. All this is at 0 K, for perfectly ordered crystals, without zero-point energy, spin–orbit coupling or a Hubbard U. VASP gives the energies, forces and stresses, and our own optimiser moves the atoms and the cell, with the stress corrected for the finite cutoff."}, "structure": {"cell": {"a": 8.545, "b": 14.147, "c": 10.889}, "sites": [["Na", "8c", 0.097, 0.1425, 0.2707], ["In", "8c", 0.206, 0.0154, 0.0048], ["Te", "8c", 0.0314, 0.0807, 0.7179], ["Te", "8c", 0.1573, 0.7481, 0.0179], ["O", "8c", 0.0001, 0.5119, 0.6268], ["O", "8c", 0.0917, 0.7337, 0.6828], ["O", "8c", 0.1033, 0.5328, 0.1348], ["O", "8c", 0.1597, 0.1693, 0.0527], ["O", "8c", 0.1831, 0.56, 0.8328], ["O", "8c", 0.2264, 0.1364, 0.482]], "relaxed_in": "vdW-DF2", "starting_structure": "a measured one from the Crystallography Open Database", "before_relaxation": {"space_group": "Pbca", "cell": {"a": 8.265, "b": 13.568, "c": 10.673}, "sites": [["Na", "8c", 0.1225, 0.145, 0.2648], ["In", "8c", 0.2052, 0.013, 0.0023], ["Te", "8c", 0.0307, 0.0799, 0.7187], ["Te", "8c", 0.1513, 0.7446, 0.0192], ["O", "8c", 0.0008, 0.5136, 0.6263], ["O", "8c", 0.1062, 0.7336, 0.6857], ["O", "8c", 0.1076, 0.533, 0.1338], ["O", "8c", 0.1596, 0.1678, 0.0417], ["O", "8c", 0.1824, 0.5548, 0.8313], ["O", "8c", 0.2391, 0.139, 0.4761]]}}, "values": {"volume_Å3_per_atom": 16.45, "density_g_per_cm3": 4.94, "formation_energy_eV_per_atom": -1.47, "band_gap_eV": 2.87, "least_direct_gap_eV": 2.87, "magnetic_order": "none"}, "measured": ["Measured at 298 K: a = 8.265 Å, b = 13.568 Å and c = 10.673 Å (Bae et al., Inorganic Chemistry, 2014; COD 4341254). The relaxed volume is 10.0% larger. In the measured cell, the relaxed fractional coordinates put every atom within 0.23 Å of its measured place."], "notes_on_the_results": {"notes": ["Relaxed NaIn(TeO₃)₂: space group Pbca, 80 atoms in the primitive cell, 16.45 Å³ per atom, 4.94 g/cm³", "Neighbours: Na has 6 O at 2.43 to 3.03 Å [2 more O at 3.33 to 3.34 Å]. In has 6 O at 2.17 to 2.27 Å [InO₆ octahedron, angles 76 to 103°]. Te1 and Te2 have 3 O at 1.90 to 1.97 Å [TeO₃ trigonal pyramid]. O1 has 1 Te at 1.97 Å, 2 In at 2.24 and 2.27 Å and 1 Na at 2.81 Å. O2 has 1 Te at 1.90 Å and 1 Na at 2.43 Å. O3, O4 and O6 have 1 Te at 1.94 to 1.96 Å, 1 In at 2.17 to 2.27 Å and 1 Na at 2.46 to 2.55 Å. O5 has 1 Te at 1.94 Å, 1 In at 2.19 Å (Te–O–In 134°) and 1 Na at 3.03 Å. The shortest Na–Te distance is 3.35 Å, Na–In 3.53 Å and In–In 3.55 Å.", "Formation energy: −1.470 eV per atom, from bcc Na (space group Im-3m), tetragonal In (space group I4/mmm), trigonal Te (space group P3_121) and O₂ molecules.", "Magnetism: no moments survive from a start with parallel spins.", "Band gap (vdW-DF2): 2.87 eV, direct, at Γ. The conduction bands are as low at a point near k = (0, 0, 0.33), to within 0.01 eV. Here k is in the reciprocal axes of the conventional cell."]}, "run_times": {"this_calculation": ["The learned potential PET-MAD, first guess at the structure, which DFT may not use (80 atoms): 17 s on 4 vCPUs (AMD EPYC).", "VASP, vdW-DF2 single point, 2 runs (80 atoms): 15 min (4 k-points, spin-polarised, light settings) and 66 min (24 k-points) on 32 vCPUs.", "The learned potential PET-OMat, finite-difference Hessian to precondition DFT's relaxation (80 atoms): 31 s on 4 vCPUs (AMD EPYC).", "VASP, vdW-DF2 relaxation (80 atoms, 4 k-points, 6 steps): 46 min on 32 vCPUs (AMD EPYC).", "VASP, vdW-DF2 single point with band energies (80 atoms, 8 k-points, bands at 68 k-points): 5.1 h on 32 vCPUs (Intel Xeon).", "Together these used 232 vCPU-hours."]}}